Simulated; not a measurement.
{"property": "how strain changes a hop's barrier", "host": "quartz-type GeO2", "formula": "GeO2", "defect": "an interstitial Ca", "symbol": "Ca_i", "method": "Plane-wave PAW DFT, in a supercell of 126 sites with one k-point away from Γ, Gaussian smearing of 0.01 eV and no symmetry, at 0 K and without vibrations, dispersion or spin–orbit coupling. The starts are the lowest form and the highest saddle of the lowest path for long-range travel that a search with elastic bands had found in r²SCAN, without strain and with an older build. r²SCAN relaxed the atoms to 0.005 eV/Å without strain, and to 0.01 at each strain of the series. The saddle, to twice those forces, came from a minimum-mode search that tested its curvature and order once but not its ends, and was mostly followed by relaxations across that mode and our own Newton steps along it. HSE06 and PBEsol each moved the atoms again, without strain. Each method has its own lattice and elastic constants, and its cutoff's middle is 570 eV in r²SCAN, 510 eV in HSE06 and 510 eV in PBEsol. Each relaxed cell was searched for lower electronic states. A strained one starts from the unstrained structure and magnetic order, so another form may come lower under strain. Dipoles come from the stress less the perfect supercell's, averaged over the defect's own symmetry. Charged formation energies have Kumagai and Oba's correction, with r²SCAN's static permittivity and its slope in the strain. Their dipoles take the band edge's own slope, in place of the program's estimated offset. A barrier is a plain difference of energies.", "known_error": "This kind missed its check against measurements. The main methods missed five measured migration volumes, all small, by 93% of their mean size on average. Only one was in a host with a gap, germanium, where r²SCAN has the right sign but over twice the size. No saddle's anisotropy was checked. A migration volume can depend on the supercell's size, mostly in oxides and Ge. In r²SCAN a larger supercell changed 13 of 77 migration volumes by over 10% and 0.5 Å³, with a median of 19% among those. Ten of them were among the 32 in oxides, and two among the five in Ge.", "definitions": "Strain and stress are positive in tension. The conventional cell's a lies along x and its b in the plane of x and y, and tensors are listed as xx, yy, zz, yz, xz and xy. The elastic dipole is minus the formation energy's slope in the strain, with the atoms' chemical potentials fixed. The relaxation volume is that energy's slope in the pressure, where 1 Å³ is 6.24 meV/GPa. It's the crystal's change of volume at a fixed number of sites. An atom's listed neighbours are only its nearest, and may leave out bonds that are over about a tenth longer. A charged defect's values depend on where its electrons go, and have the Fermi level tied to the valence band's top unless they name the conduction band. Where a strain splits either edge, dipoles and slopes take its mean. The barrier is the saddle's energy over the lowest form's, which needn't lie beside it, and leaves out the defect's formation. The migration dipole is the saddle's less the mean over the lowest form's orientations, and a positive migration volume means that pressure raises the barrier. Under biaxial strain the crystal is a film on the named plane with a free face, and under uniaxial stress a bar along the named direction with free sides, both by linear elasticity. Slopes are for the printed orientation under each equivalent plane or direction. The series takes at each sign the one that lowers the energy most, as if the defect could turn, and does so for the form and the saddle separately, so it gives the easiest copy of this hop, which needn't be enough for long-range travel. The barrier's slopes hold only while a strain splits the lowest form's orientations by less than kT.", "notes": ["The search for this path had a higher r²SCAN barrier in a larger supercell, so the barrier here, and any rate from it, probably depends on the cell's size.", "This charge needn't be the stable one at a given Fermi level.", "Without strain, one such path runs only along one line, or any equivalent one, and the search found none as low that spreads further."], "host_crystal": {"space_group": "P3_121", "a_b_c_Å": {"r²SCAN": [4.987, 4.987, 5.675], "HSE06": [5.066, 5.066, 5.698], "PBEsol": [4.989, 4.989, 5.691]}, "volume_per_atom_Å3": {"r²SCAN": 13.58, "HSE06": 14.07, "PBEsol": 13.63}, "bulk_modulus_GPa": {"r²SCAN": 40, "HSE06": 37, "PBEsol": 36}, "elastic_constants_in_r²SCAN_GPa": {"C11": 62, "C12": 24, "C13": 25, "C33": 111, "C44": 34, "C66": 19}, "band_gap_eV": {"r²SCAN": 4.22, "HSE06": 5.51, "PBEsol": 3.38}, "gap_under_pressure_meV_per_GPa": {"r²SCAN": 41.7, "HSE06": 56.0, "PBEsol": 31.1}}, "lowest_form": {"charge": 2, "net_spin_μB": 0, "structure_in_r²SCAN": {"point_group_within_0.1_Å": "2", "in_words": "One Ca lies between the sites, with 2 O at 2.21 Å, 4 O at 2.44 to 2.53 Å, 2 Ge at 2.96 Å and 3 Ge at 3.15 to 3.20 Å. One O has 2 Ge at 1.78 to 1.79 Å and 1 Ca at 2.21 Å, and lies 0.46 Å from a site of O, which in the perfect crystal has 2 neighbours at a mean 1.75 Å. The host's other largest moves are O by 0.43 Å, O by 0.38 Å, Ge by 0.37 Å and O by 0.36 Å.", "nearest_atoms_Å": ["O -0.82 -0.72 -0.16", "Ca 0.82 0.72 0.16", "Ge -0.07 -2.21 -0.76", "Ge -1.79 -0.15 1.23", "O 2.88 1.42 0.55", "O 1.75 1.70 -1.86", "O -0.42 0.40 2.25", "O -0.69 2.24 -1.13", "O 0.29 2.80 1.51", "Ge 2.91 2.58 -0.82", "Ge 0.17 1.94 -2.66", "Ge 0.14 1.90 3.04"]}, "Bader_charges_and_volumes_in_r²SCAN": "Ca +1.62 e and 11.6 Å³; O -1.33 e and 14.0 Å³; the perfect host's Ge +2.56 e and 7.6 Å³; the perfect host's O -1.28 e and 16.6 Å³", "elastic_dipole_eV": {"r²SCAN": [7.3, 2.0, 4.3, -0.1, -0.1, 4.6], "HSE06": [5.8, 1.1, 3.4, -0.7, -1.0, 3.5], "PBEsol": [6.9, 2.2, 4.4, -0.1, -0.2, 4.0]}, "relaxation_volume_Å3": {"r²SCAN": 18.5, "HSE06": 14.8, "PBEsol": 20.0}, "relaxation_volume_with_the_Fermi_level_at_the_conduction_band_Å3": {"r²SCAN": 31.9, "HSE06": 32.7, "PBEsol": 30.0}}, "saddle": {"charge": 2, "net_spin_μB": 0, "structure_in_r²SCAN": {"point_group_within_0.1_Å": "1", "in_words": "One Ca lies between the sites, with 4 O at 2.19 to 2.27 Å and 3 Ge at 2.93 to 2.99 Å. One O has 2 Ge at 1.79 Å and 1 Ca at 2.19 Å, and lies 0.46 Å from a site of O, which in the perfect crystal has 2 neighbours at a mean 1.75 Å. The host's other largest moves are Ge by 0.55 Å, Ge by 0.37 Å, O by 0.37 Å and O by 0.36 Å.", "nearest_atoms_Å": ["O 0.03 1.05 0.30", "Ca -0.03 -1.05 -0.30", "Ge -1.66 1.38 -0.20", "Ge 1.07 1.50 1.69", "O -2.08 -0.29 -0.74", "O 1.20 -2.50 -1.55", "O 0.25 -2.92 0.96", "O -2.40 1.87 1.25", "Ge 2.21 -1.17 -2.21", "Ge 1.30 -3.74 -0.25"]}, "Bader_charges_and_volumes_in_r²SCAN": "Ca +1.63 e and 12.5 Å³; O -1.33 e and 14.6 Å³", "elastic_dipole_eV": {"r²SCAN": [2.9, 7.4, 3.9, 0.7, -1.8, -4.2], "HSE06": [2.3, 6.1, 2.3, 1.1, -1.5, -3.7], "PBEsol": [2.7, 6.6, 3.8, 0.9, -1.8, -3.8]}, "relaxation_volume_Å3": {"r²SCAN": 19.7, "HSE06": 16.5, "PBEsol": 20.1}, "relaxation_volume_with_the_Fermi_level_at_the_conduction_band_Å3": {"r²SCAN": 33.1, "HSE06": 34.5, "PBEsol": 30.1}}, "hop": {"largest_moves_between_its_ends": "Ca by (1.2, 0.7, 1.9) Å", "barrier_eV": {"r²SCAN": 0.24, "HSE06": 0.21, "PBEsol": 0.22}, "migration_dipole_eV": {"r²SCAN": [-1.8, 2.7, -0.5, 0.7, -1.8, -4.2], "HSE06": [-1.2, 2.7, -1.1, 1.1, -1.5, -3.7], "PBEsol": [-1.8, 2.1, -0.6, 0.9, -1.8, -3.8]}, "migration_volume_Å3": {"r²SCAN": 1.2, "HSE06": 1.7, "PBEsol": 0.0}, "slopes_of_the_barrier": {"meV_per_%_of_biaxial_strain": {"(0 0 1)": {"r²SCAN": -11, "HSE06": -20, "PBEsol": -5}}, "meV_per_%_of_strain_under_uniaxial_stress": {"[1 0 0]": {"r²SCAN": 26, "HSE06": 16, "PBEsol": 24}, "[1 1 0]": {"r²SCAN": 30, "HSE06": 23, "PBEsol": 30}, "[0 1 0]": {"r²SCAN": -67, "HSE06": -60, "PBEsol": -59}}}, "classical_rates_with_an_assumed_prefactor_of_1e13_per_s": {"at_400_°C": {"log10_of_hops_per_s": {"r²SCAN": 11.2, "HSE06": 11.4, "PBEsol": 11.3}, "factor_at_1_GPa_of_pressure": {"r²SCAN": 0.88, "HSE06": 0.83, "PBEsol": 1.0}, "range_of_the_methods_in_decades": 0.2}}}, "agreement_of_the_methods": "Each of the defect's volumes and slopes has 3 methods. Of the 9 that aren't close to zero, they agree on every sign, and their range is a median 25% of the largest size.", "series_in_r²SCAN": {"hydrostatic_pressure": {"volume_change_%": [-1.5, 0.0, 1.5], "pressure_GPa": [0.62, 0.0, -0.58], "lowest_form": {"mean_distance_from_Ca_to_its_4_nearest_O_Å": [2.325, 2.326, 2.326]}, "saddle": {"mean_distance_from_Ca_to_its_4_nearest_O_Å": [2.238, 2.244, 2.248]}, "barrier_eV": [0.243, 0.239, 0.234]}, "biaxial_strain_on_(0 0 1)": {"strain_%": [-2.0, -1.0, 0.0, 1.0, 2.0], "stress_GPa": [-1.6, -0.77, 0.0, 0.72, 1.4], "volume_change_per_unit_strain": 1.54, "lowest_form": {"mean_distance_from_Ca_to_its_4_nearest_O_Å": [2.327, 2.326, 2.326, 2.326, 2.326]}, "saddle": {"mean_distance_from_Ca_to_its_4_nearest_O_Å": [2.231, 2.237, 2.244, 2.249, 2.254]}, "barrier_eV": [0.251, 0.247, 0.239, 0.225, 0.206]}, "uniaxial_stress_along_[1 0 0]_unless_another_is_named": {"strain_%": [-1.0, 0.0, 1.0], "stress_GPa": [-0.51, 0.0, 0.51], "volume_change_per_unit_strain": 0.52, "lowest_form": {"direction": ["[0 1 0]", null, "[1 0 0]"], "mean_distance_from_Ca_to_its_4_nearest_O_Å": [2.329, 2.326, 2.327]}, "saddle": {"direction": ["[1 1 0]", null, "[0 1 0]"], "mean_distance_from_Ca_to_its_4_nearest_O_Å": [2.245, 2.244, 2.25]}, "barrier_eV": [0.281, 0.239, 0.207]}}, "run_times": ["r²SCAN relaxation and search for lower states of the perfect supercell, in the DFT code (126 atoms): 163 s on 8 vCPUs (AMD EPYC).", "r²SCAN relaxation and search for lower states, in the DFT code (127 atoms): 240 s on 8 vCPUs (AMD EPYC 9755).", "r²SCAN relaxations and searches for lower states under strain of the perfect supercell, in the DFT code, 5 runs (126 atoms): 282 to 510 s each on 8 vCPUs (AMD EPYC).", "r²SCAN relaxations and searches for lower states under strain, in the DFT code (127 atoms): 1,309 s on 8 vCPUs (AMD EPYC 9755).", "r²SCAN saddle search and search for lower states, in the DFT code (127 atoms): 1,097 s on 8 vCPUs (AMD EPYC 9755).", "r²SCAN saddle searches and searches for lower states under strain, in the DFT code (127 atoms): 1,304 s on 8 vCPUs (AMD EPYC 9755).", "HSE06 relaxation and search for lower states of the perfect supercell, in the DFT code (126 atoms): 28 s on one H200.", "HSE06 relaxation and search for lower states, in the DFT code (127 atoms): 27 s on one H100.", "HSE06 saddle search and search for lower states, in the DFT code (127 atoms): 30 s on one H100.", "PBEsol relaxation and search for lower states of the perfect supercell, in the DFT code (126 atoms): 83 s on 8 vCPUs (AMD EPYC).", "PBEsol relaxation and search for lower states, in the DFT code (127 atoms): 90 s on 8 vCPUs (AMD EPYC 9755).", "PBEsol saddle search and search for lower states, in the DFT code (127 atoms): 90 s on 8 vCPUs (AMD EPYC 9755)."]}